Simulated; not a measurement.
{"formula": "Sc2HfAlN", "space_group": "P4/mmm", "property": "plasma frequency and Fermi velocity", "method": {"name": "r²SCAN", "program": "The DFT code and BoltzTraP2 26.3.1", "known_error": "In our tests on 28 metals, its plasma frequencies missed the measured ones by 13% in the median and were mostly too high, most of all in the magnets Fe and FeSn, at 1.7 and 2.6 times the measured."}, "notes": ["BoltzTraP2 interpolated the bands from 231 irreducible k-points. The sums over the Fermi surface are at 300 K, without spin–orbit coupling. The plasma frequency is Drude's, unscreened. All electrons are taken to have one mean free path λ, which isn't calculated. Correlations that make electrons heavier are left out."], "structure": {"cell": {"a": 4.387, "c": 4.389}, "sites": [["Sc", "2e", 0, 0.5, 0.5], ["Hf", "1a", 0, 0, 0], ["Al", "1c", 0.5, 0.5, 0], ["N", "1b", 0, 0, 0.5]], "relaxed_in": "r²SCAN", "starting_structure": "a calculated one from the Alexandria database"}, "values": {"plasma_frequency_eV": 3.98, "rms_fermi_velocity_1e5_m_per_s": 4.57, "resistivity_times_mean_free_path_1e-16_ohm_m2": 14.4, "lowest_plasma_frequency_eV": 3.91, "highest_plasma_frequency_eV": 4.13, "resistivity_times_mean_free_path_along_best_axis_1e-16_ohm_m2": 13.5, "resistivity_times_mean_free_path_along_worst_axis_1e-16_ohm_m2": 14.9}, "ground_state": {"method": "r²SCAN", "program": "dft", "energy_above_hull_meV_per_atom": 63, "magnetic_order": "none"}, "notes_on_the_results": {"notes": ["The plasma frequency is 3.91 eV in the ab plane and 4.13 along c, with a root mean square of 3.98. On their own k-mesh, these sums have 0.49 states per eV and atom at the Fermi level.", "The resistivity times λ is 14.9 × 10⁻¹⁶ Ω m² in the ab plane and 13.5 along c, with a harmonic mean of 14.4."]}, "run_times": {"this_property": ["r²SCAN single point with band energies, 3 runs (5 atoms, 500 k-points): from 8 s (bands at 100 k-points) to 13 s (bands at 320 k-points) on 4 vCPUs (AMD EPYC), summing to 32 s.", "BoltzTraP2, band interpolation and Boltzmann transport, 2 runs (5 atoms, 3 bands): 4 s (100 irreducible k-points) and 4 s (231 irreducible k-points) on 4 vCPUs (AMD EPYC).", "Together these used 2.7 vCPU-minutes."]}}